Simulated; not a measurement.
{"formula": "CoCuSn4", "space_group": "P4/mmm", "property": "electric field gradients and quadrupole couplings", "method": {"name": "r²SCAN", "program": "dft", "known_error": "In our tests on 74 crystals, none a known magnet or with a U, 83 quadrupole couplings lay typically 10% from the measured ones, but small ones can be far off, and in four salts with nearly degenerate d orbitals Fe's Mössbauer splittings were mostly 1.6 to 3 times too large."}, "notes": ["Spin–orbit coupling is left out, which can move the gradients at and beside Sn. In our tests it moved some heavy elements' by next to nothing, and Bi's in Bi₂Se₃ by over half.", "The gradients are those of the magnetic state, whose order, uneven filling of the orbitals or slight distortion can give a site a gradient or an asymmetry that the structure's symmetry forbids.", "The remaining notes are on the crystal's structure and ground state.", "r²SCAN puts the magnetic metals Cr, Fe and Co too low in energy beside many of their compounds, so one that has been made can seem unstable, most of all where that element is among its competing phases. r²SCAN puts grey tin, the reference for Sn, about 0.1 eV per atom too far below white tin, the metal (against the real difference in Mehl et al., arXiv:2010.07168). So a metal's formation energy can be about 0.1 eV too high for each Sn atom, as our fit to measured intermetallics also finds, with a wide scatter. That changes its energy above the hull only where elemental Sn is a competing phase."], "caution": "Some of these results are doubtful; see the notes after them.", "values": {"sites": null}, "structure": {"cell": {"a": 4.442, "c": 6.283}, "sites": [["Co", "1a", 0, 0, 0], ["Cu", "1d", 0.5, 0.5, 0.5], ["Sn", "4i", 0, 0.5, 0.2434]], "relaxed_in": "r²SCAN", "starting_structure": "a calculated one from the Alexandria database"}, "ground_state": {"method": "r²SCAN", "program": "dft", "energy_above_hull_meV_per_atom": 68, "magnetic_order": "antiferromagnetic"}, "notes_on_the_results": {"notes": ["The gradients are for atoms at rest. Vzz is the tensor's principal value of largest size, in 10²¹ V/m², and η its asymmetry. C_Q is the size of eQVzz/h, for ⁶³Cu, which has spin 3/2 and Q = −220 mb (Stone, IAEA, INDC(NDS)-0833, 2021). None is given as a value, since a gradient at Cu didn't settle.", "The gradient at Cu didn't settle, since its Vzz of about +0.06 changes by 0.05 on a coarser mesh of k-points.", "Vzz at other sites: Co −0.06, Sn −7.29 (with η = 0.91, so of unsure sign).", "At another element's site that isn't called unsure, a coarser mesh of k-points may change the gradient by up to a quarter, or by 0.04 × 10²¹ V/m² where it is small.", "The remaining notes are on the crystal's structure and ground state.", "DFT often gives a metal weak moments that the real one lacks, so this one's may not be real."]}, "run_times": {"this_property": ["r²SCAN single point with electric field gradients, 2 runs (12 atoms, spin-polarised): 20 s (360 k-points) and 41 s (686 k-points) on 16 vCPUs (AMD EPYC)."]}}